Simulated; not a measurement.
{"formula": "Ca5(PO4)3F", "space_group": "P6_3/m", "property": "orbital make-up of the electronic states", "method": {"name": "r²SCAN, with Löwdin's projections of the states", "program": "our DFT code", "known_error": "In our tests on 61 crystals, our DFT code and VASP agreed within 0.05 eV on a centre and 1 point on a share nine times in ten, but another choice of orbitals often changes a share by 10 to 60% of itself, and typically moves a centre by 0.1 eV, or by 0.3 for an early metal's d and 0.7 for a metal's p."}, "notes": ["Our DFT code projects the states on free atoms' orbitals, made orthogonal by Löwdin's method, and our own script averages over energy, so counts and shares are approximate.", "A shell's centre is the mean energy of the middle 80% of its filled states, over all its element's atoms, and its marks are the means around their 10% and 90% points. Its count includes its share of the bonds, so a formally empty shell has one too.", "What a shell has below the lowest energy that is counted, as in the 2s bands of N, O and F, is left out, so its count can be short.", "Energies are from the valence-band top, and states are counted down to −12 eV. A shell may have gaps between its marks, so its centre is a mean and needn't be a level. Weight in a distant band can pull a mark far out, and the centre too.", "The shares of the highest filled and the lowest empty state are means over any states that are degenerate with them. Those within 0.3 eV can differ, since a flatter band nearby can outweigh that state.", "The empty d shell of Ca is projected on for the shares, and not for the counts.", "The d shell of Ca is wide enough to take in part of the neighbours' states, so its weight in the filled states can be too high.", "The remaining notes are on the crystal's structure and ground state.", "The gap in r²SCAN is typically 20 to 30% too narrow, by our tests."], "caution": "Some of these results are doubtful; see the notes after them.", "structure": {"cell": {"a": 9.365, "c": 6.869}, "sites": [["Ca", "4f", "1/3", "2/3", 0.0009], ["Ca", "6h", 0.0053, 0.2478, 0.25], ["P", "6h", 0.3986, 0.3686, 0.25], ["O", "6h", 0.1576, 0.6727, 0.25], ["O", "6h", 0.5333, 0.1225, 0.25], ["O", "12i", 0.0856, 0.3415, 0.5696], ["F", "2a", 0, 0, 0.25]], "relaxed_in": "r²SCAN", "starting_structure": "a measured one from the Crystallography Open Database"}, "values": {"filled_shells": {"P 3p": {"electrons_per_atom": 1.0, "centre_eV": -4.64, "lower_mark_eV": -5.2, "upper_mark_eV": -3.1}, "O 2p": {"electrons_per_atom": 5.2, "centre_eV": -2.32, "lower_mark_eV": -5.3, "upper_mark_eV": -0.4}, "F 2p": {"electrons_per_atom": 5.8, "centre_eV": -2.69, "lower_mark_eV": -3.1, "upper_mark_eV": -2.0}}, "shares_within_0.3_eV_of_the_valence_band_top_percent": {"O 2p": 96, "Ca 3d": 2, "the rest": 1}, "shares_within_0.3_eV_of_the_conduction_band_bottom_percent": {"Ca 3d": 11, "O 2p": 3, "the rest": 85}, "shares_of_the_highest_filled_state_percent": {"O 2p": 98, "Ca 3d": 1, "the rest": 1}, "shares_of_the_lowest_empty_state_percent": {"Ca 3d": 7, "O 2p": 2, "the rest": 91}}, "ground_state": {"method": "r²SCAN", "program": "our DFT code", "energy_above_hull_meV_per_atom": 0, "magnetic_order": "none"}, "notes_on_the_results": {"notes": ["The rest of the states lies in shells that aren't named, such as most elements' outer s, or in no orbital, as between the atoms. At the conduction-band bottom it is so large that the named shells are a poor description. Most metals' empty p shells aren't projected on, so their neighbours' counts and shares take in part of that weight."]}, "run_times": {"this_property": ["Our DFT code, r²SCAN single point with density of states, 2 runs (42 atoms, 36 k-points, 392-point k-mesh for the density of states): 48 to 53 s each on 16 vCPUs (AMD EPYC).", "Of these, the runs added for the analysis of the shells (methods run: r²SCAN) used 13 vCPU-minutes.", "Of these, the runs added for the analysis of the band edges (methods run: r²SCAN) used 14 vCPU-minutes.", "A calculation may also rest on runs that weren't added for it."]}}